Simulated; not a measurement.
{"formula": "La6RhBi2", "space_group": "P-62m", "property": "plasma frequency and Fermi velocity", "method": {"name": "r²SCAN+rVV10", "program": "The DFT code and BoltzTraP2 26.3.1", "known_error": "In our tests on 28 metals, its plasma frequencies missed the measured ones by 13% in the median and were mostly too high, most of all in the magnets Fe and FeSn, at 1.7 and 2.6 times the measured."}, "notes": ["BoltzTraP2 interpolated the bands from 335 irreducible k-points. The sums over the Fermi surface are at 300 K, without spin–orbit coupling, averaged over magnetic domains. The plasma frequency is Drude's, unscreened. All electrons are taken to have one mean free path λ, which isn't calculated. Correlations that make electrons heavier are left out.", "These are the figures of the magnetic order that is given, and can change much with that order.", "The remaining notes are on the crystal's structure and ground state.", "r²SCAN+rVV10 can give a metal moments that are too large, or that the real one lacks, and can choose the wrong order."], "caution": "The crystal's structure or ground state is in some doubt; see the notes after the results.", "values": {"plasma_frequency_eV": 1.62, "rms_fermi_velocity_1e5_m_per_s": 1.96, "resistivity_times_mean_free_path_1e-16_ohm_m2": 40.3, "lowest_plasma_frequency_eV": 1.48, "highest_plasma_frequency_eV": 1.88, "resistivity_times_mean_free_path_along_best_axis_1e-16_ohm_m2": 30.7, "resistivity_times_mean_free_path_along_worst_axis_1e-16_ohm_m2": 47.8, "spin_polarisation_of_current_percent": 6}, "structure": {"cell": {"a": 8.852, "c": 4.236}, "sites": [["La", "3f", 0.4096, 0, 0], ["La", "3g", 0.7644, 0, 0.5], ["Rh", "1a", 0, 0, 0], ["Bi", "2d", "1/3", "2/3", 0.5]], "relaxed_in": "r²SCAN+rVV10", "starting_structure": "a calculated one from the Alexandria database"}, "ground_state": {"method": "r²SCAN+rVV10", "program": "dft", "energy_above_hull_meV_per_atom": 41, "magnetic_order": "ferromagnetic", "kind_of_order_is_decided_in_this_method": false}, "notes_on_the_results": {"notes": ["The plasma frequency is 1.48 eV in the ab plane and 1.88 along c, with a root mean square of 1.62.", "The resistivity times λ is 47.8 × 10⁻¹⁶ Ω m² in the ab plane and 30.7 along c, with a harmonic mean of 40.3.", "The mean plasma frequency is 1.18 eV for the majority spin and 1.11 eV for the minority spin, which add in squares. In these sums the two spins have 0.30 and 0.54 states per eV and atom, with root-mean-square velocities of 2.39 and 1.68 × 10⁵ m/s. With one relaxation time, the current's spin polarisation is 6%, in favour of the majority spin.", "The remaining notes are on the crystal's structure and ground state.", "The magnetic order is undecided, since the lowest states are too close to rank with confidence.", "In its magnetic order, a distortion strains the crystal by up to 0.6% and shifts atoms by up to 0.07 Å, which is averaged out in the structure that is given."]}, "run_times": {"this_property": ["r²SCAN+rVV10 single point with band energies, 5 runs (9 atoms, 432 k-points, spin-polarised): from 92 s (bands at 56 k-points) to 3.5 min (bands at 138 k-points) on 16 vCPUs, summing to 11 min.", "BoltzTraP2, band interpolation and Boltzmann transport, 3 runs (9 atoms): from 3 s (13 bands, 56 irreducible k-points) to 5 s (14 bands, 335 irreducible k-points) on 4 vCPUs (AMD EPYC), summing to 12 s.", "Together these used 3.0 vCPU-hours."]}}